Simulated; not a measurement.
{"formula": "Sr2MnMoN4", "space_group": "Pmmn", "property": "refractive index and optical absorption", "method": {"name": "r²SCAN by independent particles, moved to HSE06's gap, without excitons, local fields, phonons or spin–orbit coupling", "program": "dft", "known_error": "We have no test on magnets, and in our tests on 54 other crystals with direct gaps over 1.2 eV, it missed the refractive index measured below the gap by 3% on average."}, "notes": ["In a magnet one shift for all transitions is crude, and those within an ion's own shell, which colour many such crystals, are missing.", "The onsets share the error of HSE06's gap. In our tests on 44 magnetic insulators of 3d metals, HSE06 missed the measured gap, mostly an edge of absorption, by 0.7 eV on average, and was usually too wide.", "Coordinates of k are in the reciprocal axes of the conventional cell.", "The remaining notes are on the crystal's structure and ground state.", "r²SCAN can choose the wrong magnetic order, or give one to a crystal that really has none."], "caution": "The crystal's structure or ground state is in some doubt; see the notes after the results.", "structure": {"origin_choice": 2, "cell": {"a": 5.84, "b": 7.104, "c": 6.126}, "sites": [["Sr", "4e", 0.25, 0.0012, 0.2422], ["Mn", "2a", 0.25, 0.25, 0.7791], ["Mo", "2b", 0.25, 0.75, 0.8034], ["N", "4e", 0.25, 0.52, 0.6521], ["N", "4f", 0.5017, 0.25, 0.0083]], "relaxed_in": "r²SCAN", "starting_structure": "a calculated one from the Alexandria database"}, "values": {"refractive_index_at_long_wavelengths": 2.58, "electronic_permittivity": 6.67, "refractive_index_at_589_nm": 2.86, "refractive_index_at_589_nm_by_polarisation": {"along a": 2.81, "along b": 3.05, "along c": 2.69}, "birefringence_at_long_wavelengths": 0.187, "birefringence_at_589_nm": 0.357, "abbe_number": null, "onset_of_direct_absorption_at_1_per_μm_eV": 2.22, "onset_above_band_gap_eV": 0.49, "onset_of_direct_absorption_at_10_per_μm_eV": 2.87, "direct_absorption_at_589_nm_per_μm": 0, "efficiency_of_an_ideal_solar_cell_0.5_μm_thick_by_direct_absorption_percent": 12.6}, "ground_state": {"method": "r²SCAN", "program": "dft", "energy_above_hull_meV_per_atom": 20, "magnetic_order": "antiferromagnetic"}, "notes_on_the_results": {"notes": ["Every transition is moved up by 1.09 eV, which makes the least direct gap 2.20 eV, as in HSE06. The band gap in HSE06 is 1.73 eV, and without phonons nothing is absorbed between the two.", "The transition across r²SCAN's least direct gap, at the zone-boundary point k = (0, 0.5, 0.5), is weak: its Kane energy 2|p|²/m is 0.26 eV, as a mean over polarisations (0.00 along a, 0.79 along b and 0.00 along c). The first transition at that point whose mean Kane energy is 1 eV or more lies 2.38 eV higher.", "Some polarisation reaches 1 per μm at 2.20 eV, and at 2.65 eV all of them do, a spread of 0.45 eV. By axis, it is first reached at 2.65 eV along a, 2.20 eV along b and 2.44 eV along c.", "Up to 9 eV, the mean ε₂, smoothed by 0.1 eV, has peaks of 7.7 at 4.2 eV, 7.4 at 5.3 eV and 5.5 at 8.3 eV.", "The mean index rises by 0.2327 from 656 to 486 nm, for an Abbe number of 8.0, which doesn't count, since the crystal absorbs at or near those wavelengths.", "Sunlight (AM1.5G) offers 21.5 mA/cm² above the band gap of 1.73 eV, of which a film 500 nm thick on a mirror, with no reflection at its front, absorbs 9.7 by direct transitions. With only the radiative loss of a perfect absorber with that gap, a film's efficiency would be 12.6%. With so indirect a gap a real film also absorbs with a phonon's help, as silicon does, and could be far more efficient.", "The remaining notes are on the crystal's structure and ground state.", "In rougher runs, whose k-points may differ, another magnetic order lies only 2.6 meV per Mn above the one that is given, and has a gap in r²SCAN that is about 0.4 eV wider.", "Without a U, the gap in r²SCAN of a compound with moments on an open d shell can be several times too narrow."]}, "run_times": {"this_property": ["HSE06 single point with band energies (16 atoms, 36 k-points, bands at 9 k-points, spin-polarised): 50 s on 16 vCPUs (AMD EPYC).", "r²SCAN single point with independent-particle optics (16 atoms, 150 k-points, 75-point k-mesh for the optics, 162 bands, k·p interpolation between the k-points, spin-polarised): 66 s on 16 vCPUs (AMD EPYC).", "r²SCAN single point with independent-particle optics (16 atoms, 150 k-points, 1 k-point for the optics, 62 empty bands, spin-polarised): 54 s on 16 vCPUs (AMD EPYC).", "Together these used 45 vCPU-minutes."]}}